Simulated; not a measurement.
{"series": "A metal's adatom takes a ligand from the terrace and desorbs (the metal and its face: Nb on Nb(110); the element that it takes: F; the atoms of that element that it already has: 3; its other ligands, which are O atoms: 0)", "what_changes": "the atoms of that element on the cell's terrace", "about": "These values are gathered from the members' own records, and the series may have further members that aren't given here. A pair of members is compared in the methods that have both. The methods disagree on it if two put it in opposite orders, each by more than any stated margin, and it's otherwise too close to tell if one is within that margin. Signs are counted likewise. A percentage is null where the mean size is within the margin. Agreement between methods doesn't show that they're right.", "quantities": [{"quantity": "the barrier to the ligand's uptake, from the lowest earlier minimum, in eV", "methods_and_checks": ["Plane-wave PAW DFT on slabs in the DFT code, with no zero-point terms. A learned potential proposed the structures, r²SCAN+rVV10 converged them, and any other method is a single point on those. This sort of step hasn't been checked against measurements. In a related check of 14 measured bonds of H, O, Cl and I atoms to metals, r²SCAN+rVV10 overbound by a mean 12% (28% in the four with a halogen), where RPBE erred by 5%. RPBE has no dispersion term, so can put a state that dispersion binds, as it does a large adsorbed molecule, far too high. The methods' agreement is therefore also counted without it. Each member's path starts from just one arrangement. So a difference of several tenths of an eV, or as much as a barrier itself, may only reflect the side from which the ligand comes, or a missed path."], "members": [{"member": "1", "note": "Its own record lists a doubt. The barrier's saddle is that of the approach across the terrace, with the new bond's atoms still 4.0 Å apart. The new bond forms over another saddle than the barrier's, which r²SCAN+rVV10 puts at +0.41 eV from the surface before the step.", "r²SCAN+rVV10": 0.46, "rev-vdW-DF2": 0.31, "RPBE": 0.29}, {"member": "4", "note": "Its own record lists a doubt. It counts from a form of the surface 0.16 eV below the prepared one. The barrier's saddle is that of the approach across the terrace, with the new bond's atoms still 4.0 Å apart. The new bond forms over another saddle than the barrier's, which r²SCAN+rVV10 puts at +0.43 eV from the surface before the step.", "r²SCAN+rVV10": 0.5, "rev-vdW-DF2": 0.39, "RPBE": 0.4}, {"member": "9", "note": "Its own record lists a doubt. Its saddle is very loose, or another motion's. It counts from a form of the surface 0.22 eV below the prepared one. The barrier's saddle is that of the approach across the terrace, with the new bond's atoms still 3.4 Å apart. The barrier counts from before a move of 2.8 Å to the path's start, whose own saddle wasn't located. Its path ends 0.26 eV above the lowest adsorbed product found. ", "r²SCAN+rVV10": 0.65, "rev-vdW-DF2": 0.38, "RPBE": 0.36}], "agreement": {"margin": 0.03, "all methods but RPBE": {"on_each_member's_sign": {"agree": 3, "disagree": 0}, "on_each_pair's_order": {"agree": 2, "disagree": 0, "too_close_to_tell": 1}}, "all methods": {"on_each_member's_sign": {"agree": 3, "disagree": 0}, "on_each_pair's_order": {"agree": 2, "disagree": 1}}, "rev-vdW-DF2 against r²SCAN+rVV10": {"on_each_member's_sign": {"agree": 3, "disagree": 0}, "on_each_pair's_order": {"agree": 2, "disagree": 0, "too_close_to_tell": 1}, "mean_difference": -0.177, "mean_absolute_difference_as_percent_of_the_mean_size": 32.9, "mean_absolute_difference_in_changes_between_members_as_percent_of_their_mean_size": 84.2}, "RPBE against r²SCAN+rVV10": {"on_each_member's_sign": {"agree": 3, "disagree": 0}, "on_each_pair's_order": {"agree": 2, "disagree": 1}, "mean_difference": -0.187, "mean_absolute_difference_as_percent_of_the_mean_size": 34.8, "mean_absolute_difference_in_changes_between_members_as_percent_of_their_mean_size": 100.0}}}, {"quantity": "the reaction energy of the ligand's uptake, to the lowest adsorbed product found, in eV", "methods_and_checks": ["Plane-wave PAW DFT on slabs in the DFT code, with no zero-point terms. A learned potential proposed the structures, r²SCAN+rVV10 converged them, and any other method is a single point on those. This sort of step hasn't been checked against measurements. In a related check of 14 measured bonds of H, O, Cl and I atoms to metals, r²SCAN+rVV10 overbound by a mean 12% (28% in the four with a halogen), where RPBE erred by 5%. RPBE has no dispersion term, so can put a state that dispersion binds, as it does a large adsorbed molecule, far too high. The methods' agreement is therefore also counted without it."], "members": [{"member": "1", "note": "Its own record lists a doubt.", "r²SCAN+rVV10": 0.09, "rev-vdW-DF2": -0.11, "RPBE": -0.17}, {"member": "4", "note": "Its own record lists a doubt. It counts from a form of the surface 0.16 eV below the prepared one.", "r²SCAN+rVV10": 0.05, "rev-vdW-DF2": -0.06, "RPBE": -0.1}, {"member": "9", "note": "Its own record lists a doubt. It counts from a form of the surface 0.22 eV below the prepared one.", "r²SCAN+rVV10": -0.04, "rev-vdW-DF2": -0.26, "RPBE": -0.41}], "agreement": {"margin": 0.03, "all methods but RPBE": {"on_each_member's_sign": {"agree": 1, "disagree": 2}, "on_each_pair's_order": {"agree": 2, "disagree": 1}}, "all methods": {"on_each_member's_sign": {"agree": 1, "disagree": 2}, "on_each_pair's_order": {"agree": 2, "disagree": 1}}, "rev-vdW-DF2 against r²SCAN+rVV10": {"on_each_member's_sign": {"agree": 1, "disagree": 2}, "on_each_pair's_order": {"agree": 2, "disagree": 1}, "mean_difference": -0.177, "mean_absolute_difference_as_percent_of_the_mean_size": 294.4, "mean_absolute_difference_in_changes_between_members_as_percent_of_their_mean_size": 84.6}, "RPBE against r²SCAN+rVV10": {"on_each_member's_sign": {"agree": 1, "disagree": 2}, "on_each_pair's_order": {"agree": 2, "disagree": 1}, "mean_difference": -0.26, "mean_absolute_difference_as_percent_of_the_mean_size": 433.3, "mean_absolute_difference_in_changes_between_members_as_percent_of_their_mean_size": 169.2}}}, {"quantity": "the desorption energy of the lowest adsorbed product found, in eV", "methods_and_checks": ["Plane-wave PAW DFT on slabs in the DFT code, with no zero-point terms. A learned potential proposed the structures, r²SCAN+rVV10 converged them, and any other method is a single point on those. This sort of step hasn't been checked against measurements. In a related check of 14 measured bonds of H, O, Cl and I atoms to metals, r²SCAN+rVV10 overbound by a mean 12% (28% in the four with a halogen), where RPBE erred by 5%. RPBE has no dispersion term, so can put a state that dispersion binds, as it does a large adsorbed molecule, far too high. The methods' agreement is therefore also counted without it."], "members": [{"member": "1", "note": "Its own record lists a doubt.", "r²SCAN+rVV10": 3.81, "rev-vdW-DF2": 3.43, "RPBE": 2.12}, {"member": "4", "note": "Its own record lists a doubt.", "r²SCAN+rVV10": 3.87, "rev-vdW-DF2": 3.43, "RPBE": 2.02}, {"member": "9", "note": "Its own record lists a doubt.", "r²SCAN+rVV10": 3.39, "rev-vdW-DF2": 2.97, "RPBE": 1.68}], "agreement": {"margin": 0.03, "all methods but RPBE": {"on_each_member's_sign": {"agree": 3, "disagree": 0}, "on_each_pair's_order": {"agree": 2, "disagree": 0, "too_close_to_tell": 1}}, "all methods": {"on_each_member's_sign": {"agree": 3, "disagree": 0}, "on_each_pair's_order": {"agree": 2, "disagree": 1}}, "rev-vdW-DF2 against r²SCAN+rVV10": {"on_each_member's_sign": {"agree": 3, "disagree": 0}, "on_each_pair's_order": {"agree": 2, "disagree": 0, "too_close_to_tell": 1}, "mean_difference": -0.413, "mean_absolute_difference_as_percent_of_the_mean_size": 11.2, "mean_absolute_difference_in_changes_between_members_as_percent_of_their_mean_size": 12.5}, "RPBE against r²SCAN+rVV10": {"on_each_member's_sign": {"agree": 3, "disagree": 0}, "on_each_pair's_order": {"agree": 2, "disagree": 1}, "mean_difference": -1.75, "mean_absolute_difference_as_percent_of_the_mean_size": 47.4, "mean_absolute_difference_in_changes_between_members_as_percent_of_their_mean_size": 33.3}}}, {"quantity": "the reaction energy, to the product in the gas, in eV", "methods_and_checks": ["Plane-wave PAW DFT on slabs in the DFT code, with no zero-point terms. A learned potential proposed the structures, r²SCAN+rVV10 converged them, and any other method is a single point on those. This sort of step hasn't been checked against measurements. In a related check of 14 measured bonds of H, O, Cl and I atoms to metals, r²SCAN+rVV10 overbound by a mean 12% (28% in the four with a halogen), where RPBE erred by 5%. RPBE has no dispersion term, so can put a state that dispersion binds, as it does a large adsorbed molecule, far too high. The methods' agreement is therefore also counted without it."], "members": [{"member": "1", "note": "Its own record lists a doubt.", "r²SCAN+rVV10": 3.91, "rev-vdW-DF2": 3.32, "RPBE": 1.95}, {"member": "4", "note": "Its own record lists a doubt. It counts from a form of the surface 0.16 eV below the prepared one.", "r²SCAN+rVV10": 3.92, "rev-vdW-DF2": 3.37, "RPBE": 1.92}, {"member": "9", "note": "Its own record lists a doubt. It counts from a form of the surface 0.22 eV below the prepared one.", "r²SCAN+rVV10": 3.35, "rev-vdW-DF2": 2.71, "RPBE": 1.27}], "agreement": {"margin": 0.03, "all methods but RPBE": {"on_each_member's_sign": {"agree": 3, "disagree": 0}, "on_each_pair's_order": {"agree": 2, "disagree": 0, "too_close_to_tell": 1}}, "all methods": {"on_each_member's_sign": {"agree": 3, "disagree": 0}, "on_each_pair's_order": {"agree": 2, "disagree": 0, "too_close_to_tell": 1}}, "rev-vdW-DF2 against r²SCAN+rVV10": {"on_each_member's_sign": {"agree": 3, "disagree": 0}, "on_each_pair's_order": {"agree": 2, "disagree": 0, "too_close_to_tell": 1}, "mean_difference": -0.593, "mean_absolute_difference_as_percent_of_the_mean_size": 15.9, "mean_absolute_difference_in_changes_between_members_as_percent_of_their_mean_size": 15.8}, "RPBE against r²SCAN+rVV10": {"on_each_member's_sign": {"agree": 3, "disagree": 0}, "on_each_pair's_order": {"agree": 2, "disagree": 0, "too_close_to_tell": 1}, "mean_difference": -2.01, "mean_absolute_difference_as_percent_of_the_mean_size": 54.0, "mean_absolute_difference_in_changes_between_members_as_percent_of_their_mean_size": 21.1}}}]}